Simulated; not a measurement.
{"formula": "Ta6NbRh", "space_group": "Amm2", "property": "relaxed structure and formation energy", "method": {"name": "r²SCAN", "program": "dft", "known_error": "On alloys and other crystals with few anions or none in our tests, it missed measured formation enthalpies by 0.05 eV per atom and volumes by 1.5% on average. Its competing phases and elements may have used one too. Put on one zero, their energies agreed within 0.13 meV per atom in nine of ten, but about one magnetic run in fifty ended in another state."}, "notes": ["A learned potential took the relaxation's first steps, and DFT finished it. No distortion of lower symmetry was looked for, except any that an order of spins or orbitals brings, so the crystal may be unstable against one.", "The values with spin–orbit coupling rest on a further run, with no atom moved. All the others leave it out.", "The hull is built from a list of measured and predicted phases of these elements, in the same method. Most of those were relaxed by a learned potential and then loosely by DFT, which in a few left the potential's cell as it was.", "In our tests the cohesive energies of 22 transition metals missed by 0.4 eV per atom on average, and a compound carries its elements' errors in proportion.", "The states at the Fermi level are averaged over about 0.1 eV.", "A label such as Ta1 counts that element's sites, in the structure's order.", "The formation energy is relative to bcc Ta, bcc Nb and fcc Rh.", "Our list of phases has no other structure of this formula, so none was compared."], "values": {"formation_energy_eV_per_atom": -0.192, "energy_above_hull_meV_per_atom": 1, "cohesive_energy_eV_per_atom": 7.64, "band_gap_eV": 0.0, "states_at_fermi_level_per_eV_per_atom": 0.7, "unenhanced_sommerfeld_coefficient_mJ_per_K2_per_mol_of_atoms": 1.66, "density_g_per_cm3": 15.3, "volume_Å3_per_atom": 17.38, "magnetic_order": "none", "formation_energy_with_spin_orbit_eV_per_atom": -0.194, "band_gap_with_spin_orbit_eV": 0.0, "states_at_fermi_level_with_spin_orbit_per_eV_per_atom": 0.72, "dimensions_of_bonding": 3, "is_polar": true, "nearest_neighbours_Å": {"Ta–Rh": 2.79, "Ta–Nb": 2.81, "Ta–Ta": 2.83}, "neighbours": {"Ta1": "2 Rh at 2.80 Å and 12 Ta (6 at 2.83 to 2.85 and 6 at 3.21 to 3.30 Å)", "Ta2": "12 Ta (6 at 2.85, 4 at 3.25 and 2 at 3.29 Å) and 2 Nb at 2.85 Å", "Ta3": "2 Rh at 2.79 Å, 10 Ta (6 at 2.83 to 2.85 and 4 at 3.21 to 3.30 Å) and 2 Nb at 3.22 and 3.28 Å", "Ta4": "2 Nb at 2.81 Å, 10 Ta (6 at 2.83, 2 at 3.25 and 2 at 3.29 Å) and 2 Rh at 3.25 and 3.26 Å", "Nb": "10 Ta (6 at 2.81 to 2.85 and 4 at 3.22 to 3.28 Å), 2 Rh at 2.84 Å and 2 Nb at 3.29 Å", "Rh": "10 Ta (6 at 2.79 to 2.80 and 4 at 3.25 to 3.26 Å), 2 Nb at 2.84 Å and 2 Rh at 3.29 Å"}, "lowest_mixture_of_other_formulas": [{"formula": "Ta5Rh", "space_group": "C2/m", "share_of_atoms": 0.562, "formation_energy_eV_per_atom": -0.247, "structure_is_from": "Alexandria"}, {"formula": "Ta4Nb4Rh", "space_group": "I4/mmm", "share_of_atoms": 0.281, "formation_energy_eV_per_atom": -0.186, "structure_is_from": "Alexandria"}, {"formula": "Ta", "space_group": "P-42_1m", "share_of_atoms": 0.156, "formation_energy_eV_per_atom": -0.01, "lies_below_the_elements_reference": true, "structure_is_from": "the Materials Project"}], "energy_above_that_mixture_meV_per_atom": 1}, "structure": {"cell": {"a": 3.285, "b": 9.168, "c": 9.234}, "sites": [["Ta", "2a", 0, 0, 0], ["Ta", "2b", 0.5, 0, 0.2517], ["Ta", "4d", 0, 0.2462, 0.7531], ["Ta", "4e", 0.5, 0.2485, 0.503], ["Nb", "2a", 0, 0, 0.5042], ["Rh", "2b", 0.5, 0, 0.7548]], "relaxed_in": "r²SCAN", "before_relaxation": {"source": "a calculated one from the Alexandria database", "space_group": "Amm2", "cell": {"a": 3.297, "b": 9.233, "c": 9.279}, "sites": [["Ta", "2a", 0, 0, 0], ["Ta", "2b", 0.5, 0, 0.2509], ["Ta", "4d", 0, 0.2472, 0.7524], ["Ta", "4e", 0.5, 0.2486, 0.5022], ["Nb", "2a", 0, 0, 0.5028], ["Rh", "2b", 0.5, 0, 0.7543]]}}, "notes_on_the_results": {"notes": ["The relaxed crystal is itself among the listed phases, one from Alexandria.", "No lower state came from starting with parallel spins."]}, "run_times": {"relaxation_and_ground_state": ["The learned potential PET-MAD, first guess at the structure, which DFT may not use (8 atoms): 12 s on 4 vCPUs (Intel Xeon).", "r²SCAN single point, 5 runs (8 atoms): from 15 s (64 k-points, spin-polarised) to 35 s (224 k-points, spin-polarised, light settings) on 4 vCPUs (AMD EPYC), summing to 2.1 min.", "r²SCAN relaxation, 2 runs (8 atoms): 11 s (256 k-points, 6 steps) and 18 s (640 k-points, 4 steps) on 16 vCPUs (AMD EPYC).", "r²SCAN single point with band energies (8 atoms, 288 k-points, bands at 247 k-points): 14 s on 16 vCPUs (AMD EPYC).", "r²SCAN single point with density of states (8 atoms, 225 k-points, 1,800-point k-mesh for the density of states): 11 s on 16 vCPUs (AMD EPYC).", "r²SCAN+SOC single point with density of states (8 atoms, 225 k-points, 1,800-point k-mesh for the density of states): 52 s on 16 vCPUs (AMD EPYC).", "Together these used 38 vCPU-minutes."]}}